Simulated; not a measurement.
{"formula": "C9H4N3OSTl", "space_group": "P2_1/c", "property": "band gap", "method": {"name": "HSE06, without phonons or spin–orbit coupling, but for the values that name the coupling", "program": "dft", "known_error": "In our tests on 150 semiconductors to which it gave 1 to 4 eV, HSE06 missed the measured gap by 0.3 eV on average, and was up to about 1 eV too narrow in ionic ones."}, "notes": ["The change that spin–orbit coupling makes to the gap is from HSE06 made self-consistent with it.", "Coordinates of k are in the reciprocal axes of the conventional cell."], "values": {"band_gap_eV": 2.88, "gap_type": "indirect", "valence_top_at": "zone-boundary point k = (0, 0.5, 0.5)", "conduction_bottom_at": "zone-boundary point k = (0.5, 0, 0)", "least_direct_gap_eV": 3.13, "least_direct_gap_at": "zone-boundary point k = (0.5, 0, 0)", "band_gap_with_spin_orbit_eV": 2.87, "least_direct_gap_with_spin_orbit_eV": 3.12}, "structure": {"cell": {"a": 14.817, "b": 4.201, "c": 15.276, "beta": 88.3}, "sites": [["Tl", "4e", 0.0962, 0.1925, 0.0961], ["C", "4e", 0.0891, 0.0544, 0.3288], ["C", "4e", 0.1546, 0.6732, 0.8518], ["C", "4e", 0.2224, 0.7155, 0.2899], ["C", "4e", 0.2932, 0.61, 0.164], ["C", "4e", 0.3105, 0.6033, 0.0736], ["C", "4e", 0.3505, 0.0586, 0.7199], ["C", "4e", 0.384, 0.0686, 0.5412], ["C", "4e", 0.4243, 0.2307, 0.6873], ["C", "4e", 0.4406, 0.233, 0.5974], ["O", "4e", 0.083, 0.7275, 0.9817], ["N", "4e", 0.0325, 0.2408, 0.3196], ["N", "4e", 0.1498, 0.6926, 0.4302], ["N", "4e", 0.2219, 0.736, 0.7057], ["H", "4e", 0.2673, 0.7336, 0.03], ["H", "4e", 0.3979, 0.0754, 0.4712], ["H", "4e", 0.4671, 0.1376, 0.2308], ["H", "4e", 0.4974, 0.1327, 0.0706], ["S", "4e", 0.3118, 0.0176, 0.8275]], "relaxed_in": "r²SCAN+rVV10", "starting_structure": "a measured one from the Crystallography Open Database"}, "ground_state": {"method": "r²SCAN+rVV10", "program": "dft", "energy_above_hull_meV_per_atom": 364, "band_gap_eV": 2.06, "band_gap_with_spin_orbit_eV": 2.06, "magnetic_order": "none"}, "run_times": {"this_property": ["HSE06 single point with band energies, 2 runs (76 atoms): 31 s (4 k-points, bands at 3 k-points) and 48 s (6 k-points, bands at 8 k-points) on 32 vCPUs (AMD EPYC).", "HSE06+SOC single point with band energies (76 atoms, 4 k-points, bands at 3 k-points): 3.2 min on 32 vCPUs (AMD EPYC).", "Together these used 2.4 vCPU-hours."]}}